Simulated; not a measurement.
{"formula": "Ca8As5Br", "space_group": "I-4", "property": "orbital make-up of the electronic states", "method": {"name": "r²SCAN+rVV10, with Löwdin's projections of the states", "program": "our DFT code", "known_error": "In our tests on 61 crystals, our DFT code and VASP agreed within 0.05 eV on a centre and 1 point on a share nine times in ten, but another choice of orbitals often changes a share by 10 to 60% of itself, and typically moves a centre by 0.1 eV, or by 0.3 for an early metal's d and 0.7 for a metal's p."}, "notes": ["Our DFT code projects the states on free atoms' orbitals, made orthogonal by Löwdin's method, and our own script averages over energy, so counts and shares are approximate.", "A shell's centre is the mean energy of the middle 80% of its filled states, over all its element's atoms, and its marks are the means around their 10% and 90% points. Its count includes its share of the bonds, so a formally empty shell has one too.", "Energies are from the valence-band top, and states are counted down to −17 eV. A shell may have gaps between its marks, so its centre is a mean and needn't be a level. Weight in a distant band can pull a mark far out, and the centre too.", "The shares of the highest filled and the lowest empty state are means over any states that are degenerate with them. Those within 0.3 eV can differ, since a flatter band nearby can outweigh that state.", "The rest of the states lies in shells that aren't named, such as most elements' outer s, or in no orbital, as between the atoms. Most metals' empty p shells aren't projected on, so their neighbours' counts and shares take in part of that weight.", "The empty d shell of Ca is projected on for the shares, and not for the counts.", "The d shell of Ca is wide enough to take in part of the neighbours' states, so its weight in the filled states can be too high.", "These states are calculated without spin–orbit coupling, which would split Br 4p.", "The remaining notes are on the crystal's structure and ground state.", "The gap in r²SCAN+rVV10 is typically 20 to 30% too narrow, by our tests."], "structure": {"cell": {"a": 8.936, "c": 8.911}, "sites": [["Ca", "8g", 0.0718, 0.3109, 0.9301], ["Ca", "8g", 0.0725, 0.1683, 0.3056], ["As", "2a", 0, 0, 0], ["As", "8g", 0.1333, 0.2489, 0.6182], ["Br", "2c", 0, 0.5, 0.25]], "relaxed_in": "r²SCAN+rVV10", "starting_structure": "a calculated one from the Alexandria database"}, "values": {"filled_shells": {"As 4s": {"electrons_per_atom": 1.8, "centre_eV": -9.56, "lower_mark_eV": -9.9, "upper_mark_eV": -8.9}, "As 4p": {"electrons_per_atom": 5.0, "centre_eV": -1.46, "lower_mark_eV": -2.6, "upper_mark_eV": -0.6}, "Br 4p": {"electrons_per_atom": 5.7, "centre_eV": -5.42, "lower_mark_eV": -5.5, "upper_mark_eV": -4.7}}, "shares_within_0.3_eV_of_the_valence_band_top_percent": {"As 4p": 76, "Ca 3d": 20, "Br 4p": 1, "the rest": 3}, "shares_within_0.3_eV_of_the_conduction_band_bottom_percent": {"Ca 3d": 81, "As 4p": 3, "As 4s": 1, "the rest": 15}, "shares_of_the_highest_filled_state_percent": {"As 4p": 80, "Ca 3d": 15, "Br 4p": 2, "the rest": 2}, "shares_of_the_lowest_empty_state_percent": {"Ca 3d": 72, "As 4s": 6, "the rest": 21}}, "ground_state": {"method": "r²SCAN+rVV10", "program": "our DFT code", "energy_above_hull_meV_per_atom": 0, "magnetic_order": "none"}, "run_times": {"this_property": ["Our DFT code, r²SCAN+rVV10 single point with density of states, 2 runs (14 atoms, 4×4×4 k-mesh, 9×9×9 k-mesh for the density of states): 42 s each on 16 vCPUs (AMD EPYC).", "Of these, the runs added for the analysis of the shells (methods run: r²SCAN+rVV10) used 11 vCPU-minutes.", "Of these, the runs added for the analysis of the band edges (methods run: r²SCAN+rVV10) used 11 vCPU-minutes.", "A calculation may also rest on runs that weren't added for it."]}}